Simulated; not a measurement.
{"formula": "C12H21NO2", "space_group": "Cc", "property": "spin–orbit splittings at the band edges", "method": {"name": "r²SCAN with spin–orbit coupling", "program": "dft", "known_error": "In our tests on 11 semiconductors with no atom heavier than tellurium, r²SCAN's split-off energies were typically 5% under the measured ones (in Carrier and Wei, arXiv:cond-mat/0403409), while its gaps are usually too narrow, and its spin splittings have had only one test against measurement (Sakano et al., arXiv:1205.3005)."}, "notes": ["The bands, and so the gap, were made self-consistent with spin–orbit coupling, with no atom moved.", "The remaining notes are on the crystal's structure and ground state.", "In a crystal of molecules, the gap in r²SCAN+rVV10 was typically 35 to 45% narrower than by G₀W₀ in our tests."], "values": {"r²SCAN_gap_without_the_coupling_eV": 6.05, "r²SCAN_gap_with_the_coupling_eV": 6.05, "valence_top_at": "Γ", "conduction_bottom_at": "Γ", "valence_spin_splitting_meV": 0, "valence_spin_splitting_coefficient_α_eV_Å": "under 0.05", "conduction_spin_splitting_meV": 0, "conduction_spin_splitting_coefficient_α_eV_Å": "under 0.05"}, "structure": {"cell": {"a": 6.698, "b": 20.141, "c": 8.355, "beta": 102.48}, "sites": [["C", "4a", 0, 0.0398, 0], ["C", "4a", 0.0017, 0.1981, 0.752], ["C", "4a", 0.0628, 0.4559, 0.3432], ["C", "4a", 0.0743, 0.1393, 0.2369], ["C", "4a", 0.0805, 0.1391, 0.8624], ["C", "4a", 0.144, 0.3519, 0.1919], ["C", "4a", 0.2004, 0.38, 0.6646], ["C", "4a", 0.2286, 0.4123, 0.2976], ["C", "4a", 0.3149, 0.3205, 0.1215], ["C", "4a", 0.3836, 0.356, 0.5996], ["C", "4a", 0.4171, 0.3952, 0.4417], ["C", "4a", 0.4691, 0.1279, 0.5517], ["H", "4a", -0.012, 0.2717, 0.2201], ["H", "4a", 0.0154, 0.4116, 0.9782], ["H", "4a", 0.0519, 0.1705, 0.3382], ["H", "4a", 0.0577, 0.3684, 0.5791], ["H", "4a", 0.1003, 0.0888, 0.2838], ["H", "4a", 0.1246, 0.2144, 0.6937], ["H", "4a", 0.1299, 0.4929, 0.4343], ["H", "4a", 0.1342, 0.1015, 0.7872], ["H", "4a", 0.212, 0.154, 0.9571], ["H", "4a", 0.2107, 0.1568, 0.1983], ["H", "4a", 0.2011, 0.354, 0.7791], ["H", "4a", 0.2072, 0.4333, 0.6893], ["H", "4a", 0.2411, 0.283, 0.4689], ["H", "4a", 0.2534, 0.2772, 0.0478], ["H", "4a", 0.3007, 0.442, 0.2156], ["H", "4a", 0.3593, 0.357, 0.0385], ["H", "4a", 0.3361, 0.1109, 0.5954], ["H", "4a", 0.4246, 0.1707, 0.4718], ["H", "4a", 0.4674, 0.26, 0.324], ["H", "4a", 0.4795, 0.0175, 0.7355], ["H", "4a", 0.451, 0.0723, 0.8917], ["O", "4a", 0.0657, 0.3048, 0.2939], ["O", "4a", 0.3581, 0.2869, 0.563], ["N", "4a", 0.0618, 0.0122, 0.5433]], "relaxed_in": "r²SCAN+rVV10", "starting_structure": "a measured one from the Crystallography Open Database"}, "ground_state": {"method": "r²SCAN+rVV10", "program": "dft", "energy_above_hull_meV_per_atom": 119, "magnetic_order": "none"}, "notes_on_the_results": {"notes": ["Without the coupling, neither edge is a threefold level that lies clear of the other bands, so no split-off energy is given.", "Spins at the valence edge: the band's two branches lie within 1 meV of each other. Near Γ they have no splitting that is linear in k, or one with a coefficient under 0.05 eV Å.", "Spins at the conduction edge: the band's two branches lie within 1 meV of each other. Near Γ they have no splitting that is linear in k, or one with a coefficient under 0.05 eV Å.", "The remaining notes are on the crystal's structure and ground state.", "Its volume ends 8% smaller than in the measured structure from which it began. The calculation leaves out thermal and zero-point expansion."]}, "run_times": {"this_property": ["r²SCAN single point, 2 runs (72 atoms): 13 s (20 k-points) and 15 s (80 k-points) on 16 vCPUs.", "r²SCAN single point with band energies, 2 runs (72 atoms, 20 k-points): 26 s (bands at 25 k-points) and 47 s (bands at 64 k-points) on 16 vCPUs (Intel Xeon).", "r²SCAN+SOC single point with band energies (72 atoms, 20 k-points, with a search for the band edges over many further k-points): 2.9 min on 16 vCPUs (Intel Xeon).", "Together these used 73 vCPU-minutes."]}}